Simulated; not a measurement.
{"formula": "Fr2LuAgBr6", "space_group": "Fm-3m", "property": "spin–orbit splittings at the band edges", "method": {"name": "r²SCAN with spin–orbit coupling", "program": "dft", "known_error": "In our tests on 11 semiconductors with no atom heavier than tellurium, r²SCAN's split-off energies were typically 5% under the measured ones (in Carrier and Wei, arXiv:cond-mat/0403409), while its gaps are usually too narrow, and its spin splittings have had only one test against measurement (Sakano et al., arXiv:1205.3005)."}, "notes": ["The bands, and so the gap, were made self-consistent with spin–orbit coupling, with no atom moved.", "The crystal has an inversion, which with time reversal keeps every level twofold, so no band's spins are split.", "The remaining notes are on the crystal's structure and ground state.", "Nearly all the compounds of Fr from which the hull is built are copies of like elements' compounds, so a missing competing phase is likelier than usual.", "r²SCAN+rVV10 puts Cu's and Ag's filled d levels too high, so such a compound's gap is typically 1 to 2 eV too narrow, and can close.", "With spin–orbit coupling a gap in r²SCAN+rVV10 is usually too narrow, so it needn't be nearer the real one than the gap without."], "structure": {"cell": {"a": 11.106}, "sites": [["Fr", "8c", 0.25, 0.25, 0.25], ["Ag", "4a", 0, 0, 0], ["Lu", "4b", 0.5, 0.5, 0.5], ["Br", "24e", 0.2546, 0, 0]], "relaxed_in": "r²SCAN+rVV10", "starting_structure": "a guess, made by putting other elements into another crystal's structure, with its cell estimated from like compounds, by learned potentials and a fit to DFT's volumes"}, "values": {"r²SCAN_gap_without_the_coupling_eV": 3.61, "r²SCAN_gap_with_the_coupling_eV": 3.5, "valence_top_at": "L", "conduction_bottom_at": "Γ", "valence_spin_splitting_meV": 0, "valence_spin_splitting_coefficient_α_eV_Å": 0, "conduction_spin_splitting_meV": 0, "conduction_spin_splitting_coefficient_α_eV_Å": 0}, "ground_state": {"method": "r²SCAN+rVV10", "program": "dft", "energy_above_hull_meV_per_atom": 0, "magnetic_order": "none"}, "notes_on_the_results": {"notes": ["Without the coupling, neither edge is a threefold level that lies clear of the other bands, so no split-off energy is given."]}, "run_times": {"this_property": ["r²SCAN single point, 2 runs (10 atoms): 9 s (3×3×3 k-mesh) and 10 s (5×5×5 k-mesh) on 4 vCPUs (AMD EPYC).", "r²SCAN single point with band energies, 3 runs (10 atoms, 3×3×3 k-mesh): from 9 s (bands at 5 k-points) to 15 s (bands at 21 k-points) on 4 vCPUs (AMD EPYC), summing to 34 s.", "r²SCAN+SOC single point with band energies (10 atoms, 3×3×3 k-mesh, with a search for the band edges over many further k-points): 89 s on 16 vCPUs (Intel Xeon).", "Together these used 27 vCPU-minutes."]}}